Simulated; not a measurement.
{"fragment": "Si(CH3)2(OH)", "formula": "SiC2H7O", "face": "Ru(0001)", "about": "Part of a network of reactions for the thermal atomic layer deposition of Ru on itself. The slab was cut from the crystal at rev-vdW-DF2's lattice (a = 2.711, c = 4.276 Å), and is 6.4 Å thick, with its lowest 50% of atoms held. In rev-vdW-DF2's tests of this slab with Cl, CO and an adatom, a finer k-mesh than the energies' moved an energy of adsorption by up to 0.01 eV (0.5%), a wider cell (where the site was the same) by 0.01 eV (0.6%), and more held layers by 0.07 eV (3.3%), where the percentages are of those energies' mean size.", "method": "Plane-wave PAW DFT. rev-vdW-DF2 made the structures and vibrations, from starts that learned potentials proposed, and r²SCAN+rVV10, optB88-vdW and RPBE are single points on those structures. optB88-vdW is close kin to rev-vdW-DF2, so their agreement shows little, and RPBE has no dispersion, so it binds large fragments too weakly. A star marks what is adsorbed. Each fragment is alone in its cell on a clean face, where a film that grows is crowded and rough. Energies are electronic, with no zero-point energy unless they say so. The slab is Ru64, with its lowest 32 atoms held, in a cell of 1.02 nm² by 25 Å, with a dipole correction. Its k-mesh is 2×2 shifted for structures and 3×3 shifted for energies, which are extrapolated from a Gaussian smearing of 0.2 eV. Each energy had a search for lower electronic states. rev-vdW-DF2's also tested for a magnet, and the other methods have spin only where it found one. Free molecules and solids were relaxed in rev-vdW-DF2 too, in cells and meshes of their own, and each method has one cutoff for them and the slab. Atoms count as bonded within 1.22 times the sum of their covalent radii plus 0.1 Å, and hollows of different stacking aren't told apart. Wavenumbers are with the slab held still, so by the reduced mass the stretch of a bond to one of its atoms is too low, by up to about half where that atom is much the lighter.", "search": "The learned potential PET-MAD relaxed 112 starts, which were made by docking it at random sites. It then tried 64 changes to the lowest. Another learned potential relaxed 144 more starts. DFT relaxed 5 of the proposed structures.", "known_errors": ["Against 9 binding energies of H, O and small molecules on Ru, Rh and Ir, derived from measurements, the mean absolute error was 0.33 eV (29% of the mean size) in rev-vdW-DF2, 0.49 (43%) in r²SCAN+rVV10, 0.33 (29%) in optB88-vdW and 0.29 (25%) in RPBE. In rev-vdW-DF2, all of them were too strong. RPBE's error is mostly that of NH₃ and two alkanes, which it binds too weakly or not at all. In rev-vdW-DF2, 7 differences between them of over 0.2 eV (0.61 on average) were 25% off, and 100% had the right sign. So rev-vdW-DF2 missed our pass mark (0.2 eV and 25%, with differences under 50% off and 85% right in sign). Trends between faces are barely tested. No measured case had a halogen, a precursor or a large ligand, or was on Mo or a compound.", "A random 75 early fragments were searched again, about three times as hard and from another seed. In rev-vdW-DF2 that found a state over 0.1 eV lower (3% of a mean formation energy) in 6 of them, by at most 0.8 eV. The larger ones among them had had about 50 to 65 starts on PET-MAD, where later ones have 112."], "formation_energy_eV": {"reaction": "2 CH4(g) + SiH4(g) + H2O(g) → Si(CH3)2(OH)* + 3.5 H2(g)", "rev-vdW-DF2": -1.89, "r²SCAN+rVV10": -2.18, "optB88-vdW": -1.86, "RPBE": -0.4, "range": "1.78 eV, 112% of their mean size (0.32 eV without RPBE)", "signs": "agree"}, "in_rev-vdW-DF2": {"bonded": "Si to 3 Ru; O to 1 Ru", "bonds_to_the_slab_Å": {"Si5–Ru(s)": [2.39, 2.81, 2.88], "O10–Ru(s)": [2.23]}, "own_bonds_Å": {"C1–Si5": 1.91, "Si5–C6": 1.88, "Si5–O10": 1.76}, "bader_charge_e": 0.13, "bader_charges_e": {"C1": -0.73, "Si5": 2.19, "C6": -0.7, "O10": -1.31}, "work_function_eV": {"clean": 5.3, "with_it": 4.53}, "d_band_centre_of_the_bonded_atoms_when_clean_eV": -1.46, "largest_move_of_a_slab_atom_Å": 0.07, "wavenumbers_cm-1": "58 89 97 129 169 187 212 252 265 282 353 545 595 633 665 698 705 751 811 857 1220 1274 1293 1390 1401 1407 2550 2930 2941 3010 3021 3023 3596", "structure_Å": "C1 0.00 0.00 2.66; H2 0.87 -0.13 1.94; H3 -0.12 -1.00 3.11; H4 0.40 0.72 3.39; Si5 -1.73 0.65 2.17; C6 -2.83 0.28 3.65; H7 -3.02 -0.80 3.71; H8 -3.81 0.78 3.54; H9 -2.36 0.62 4.58; O10 -1.39 2.37 2.26; H11 -2.15 2.94 2.50; Ru(s) -2.67 0.14 0.03; Ru(s) -1.30 2.53 0.03; Ru(s) 0.07 0.14 0.06"}, "run_times": ["a search for a fragment's poses with the learned potential PET-MAD (75 atoms): 398 s on 16 vCPUs (AMD EPYC).", "relaxations with a learned potential, and not DFT (75 atoms): 25 s on one shared H100.", "rev-vdW-DF2 relaxation of a slab, 6 runs (64 to 75 atoms): 29 to 267 s each on 16 vCPUs (AMD EPYC, Intel Xeon).", "rev-vdW-DF2 single point on a slab, with a search for lower electronic states, 3 runs (64 to 75 atoms): 18 to 394 s each on 16 vCPUs (AMD EPYC, Intel Xeon).", "r²SCAN+rVV10 single point on a slab, with a search for lower electronic states, 2 runs (64 to 75 atoms): 115 to 231 s each on 16 vCPUs (AMD EPYC, Intel Xeon).", "optB88-vdW single point on a slab, with a search for lower electronic states, 2 runs (64 to 75 atoms): 35 to 63 s each on 16 vCPUs (AMD EPYC).", "RPBE single point on a slab, with a search for lower electronic states, 2 runs (64 to 75 atoms): 31 to 52 s each on 16 vCPUs (AMD EPYC).", "rev-vdW-DF2 force constants of an adsorbate by finite differences in the DFT code, 2 runs (75 atoms): 854 to 1,761 s each on 16 vCPUs (Intel Xeon)."]}